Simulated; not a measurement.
{"formula": "Y3MgCu3", "space_group": "Cmcm", "property": "plasma frequency and Fermi velocity", "method": {"name": "r²SCAN", "program": "The DFT code and BoltzTraP2 26.3.1", "known_error": "In our tests on 28 metals, its plasma frequencies missed the measured ones by 13% in the median and were mostly too high, most of all in the magnets Fe and FeSn, at 1.7 and 2.6 times the measured."}, "notes": ["BoltzTraP2 interpolated the bands from 885 irreducible k-points. The sums over the Fermi surface are at 300 K, without spin–orbit coupling. The plasma frequency is Drude's, unscreened. All electrons are taken to have one mean free path λ, which isn't calculated. Correlations that make electrons heavier are left out."], "structure": {"cell": {"a": 4.333, "b": 10.004, "c": 13.904}, "sites": [["Y", "4c", 0, 0.0238, 0.25], ["Y", "8f", 0, 0.306, 0.1049], ["Mg", "4a", 0, 0, 0], ["Cu", "4c", 0, 0.7336, 0.25], ["Cu", "8f", 0, 0.3988, 0.6013]], "relaxed_in": "r²SCAN", "starting_structure": "a calculated one from the Alexandria database"}, "values": {"plasma_frequency_eV": 3.32, "rms_fermi_velocity_1e5_m_per_s": 3.42, "resistivity_times_mean_free_path_1e-16_ohm_m2": 16.8, "lowest_plasma_frequency_eV": 2.12, "highest_plasma_frequency_eV": 4.27, "resistivity_times_mean_free_path_along_best_axis_1e-16_ohm_m2": 11.3, "resistivity_times_mean_free_path_along_worst_axis_1e-16_ohm_m2": 33.5}, "ground_state": {"method": "r²SCAN", "program": "dft", "energy_above_hull_meV_per_atom": 45, "magnetic_order": "none"}, "notes_on_the_results": {"notes": ["The plasma frequency is 4.27 eV along a, 3.23 along c and 2.12 along b, with a root mean square of 3.32. On their own k-mesh, these sums have 0.78 states per eV and atom at the Fermi level.", "The resistivity times λ is 11.3 × 10⁻¹⁶ Ω m² along a, 16.5 along c and 33.5 along b, with a harmonic mean of 16.8."]}, "run_times": {"this_property": ["r²SCAN single point with band energies, 8 runs (14 atoms, 160 k-points): from 12 s (bands at 60 k-points) to 43 s (bands at 320 k-points) on 16 vCPUs (AMD EPYC), summing to 3.6 min.", "BoltzTraP2, band interpolation and Boltzmann transport, 4 runs (14 atoms, 12 bands): from 3 s (60 irreducible k-points) to 9 s (885 irreducible k-points) on 4 vCPUs (AMD EPYC), summing to 19 s.", "Together these used 59 vCPU-minutes."]}}